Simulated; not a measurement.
{"formula": "Ba3V4O13", "space_group": "C2/c", "property": "spin–orbit splittings at the band edges", "method": {"name": "r²SCAN with spin–orbit coupling", "program": "dft", "known_error": "In our tests on 11 semiconductors with no atom heavier than tellurium, r²SCAN's split-off energies were typically 5% under the measured ones (in Carrier and Wei, arXiv:cond-mat/0403409), while its gaps are usually too narrow, and its spin splittings have had only one test against measurement (Sakano et al., arXiv:1205.3005)."}, "notes": ["The bands, and so the gap, were made self-consistent with spin–orbit coupling, with no atom moved.", "The crystal has an inversion, which with time reversal keeps every level twofold, so no band's spins are split.", "Coordinates of k are in the reciprocal axes of the conventional cell.", "The remaining notes are on the crystal's structure and ground state.", "In our tests on thirteen oxides of pentavalent V, the gap in r²SCAN was from 13% narrower than the measured one to 30% wider, and more often wider."], "structure": {"cell": {"a": 15.964, "b": 8.874, "c": 10.247, "beta": 111.58}, "sites": [["Ba", "4e", 0, 0.0998, 0.25], ["Ba", "8f", 0.2029, 0.1713, 0.6899], ["V", "8f", 0.0904, 0.1931, -0.0018], ["V", "8f", 0.1108, 0.4767, 0.3647], ["O", "4e", 0, 0.4227, 0.25], ["O", "8f", 0.0198, 0.1584, 0.5459], ["O", "8f", 0.1105, 0.3937, -0.0062], ["O", "8f", 0.1298, 0.0963, 0.8914], ["O", "8f", 0.1438, 0.138, 0.1659], ["O", "8f", 0.1619, 0.3184, 0.4356], ["O", "8f", 0.1669, 0.4516, 0.7729]], "relaxed_in": "r²SCAN", "starting_structure": "a measured one from the Crystallography Open Database"}, "values": {"r²SCAN_gap_without_the_coupling_eV": 3.38, "r²SCAN_gap_with_the_coupling_eV": 3.38, "valence_top_at": "near k = (0, 0, 0.46)", "conduction_bottom_at": "near k = (0.92, 0, −0.13)", "valence_spin_splitting_meV": 0, "valence_spin_splitting_coefficient_α_eV_Å": 0, "conduction_spin_splitting_meV": 0, "conduction_spin_splitting_coefficient_α_eV_Å": 0}, "ground_state": {"method": "r²SCAN", "program": "dft", "energy_above_hull_meV_per_atom": 2, "magnetic_order": "none"}, "notes_on_the_results": {"notes": ["Without the coupling, neither edge is a threefold level that lies clear of the other bands, so no split-off energy is given."]}, "run_times": {"this_property": ["r²SCAN+SOC single point with band energies (40 atoms, 18 k-points, with a search for the band edges): 51 min on 16 vCPUs (AMD EPYC)."]}}